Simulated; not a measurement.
{"material": "amorphous SiO₂/largely crystalline HfO₂ with an oxide layer of 75% Al and 25% Ag", "family": "dipole layers between amorphous silica and largely crystalline hafnia", "design": {"dopant": "Al", "codopant": "Ag", "share": 25}, "added_cations_1e14_per_cm2": {"Ag": 1.81, "Al": 5.44}, "method": "Learned potentials made this structure. NEP89 quenched the two films, and PET-MAD relaxed them, and then, with every mass set to 25 u, melted the middle of the stack at 5000 K, held it at 3200 K for 4.5 ps, cooled it to 1400 K in 9 ps and then to 100 K, and relaxed it. r²SCAN at 500 eV (PAW, Γ point, dipole correction) then relaxed it for up to 12 steps, towards 0.12 eV/Å. Atoms tagged 0 stayed where the potentials put them, and those tagged 2 moved as one body. The undoped stacks' and crystalline oxides' values were calculated beforehand in the DFT code, with the same PAW files. A threshold shift is the vacuum step of a blank, which is the same stack with a layer of HfO₂, less this stack's.", "check_against_measurements": "This method missed its check: for six elements, differences between mean shifts were 0.32 V off, where 0.25 was allowed and predicting no change gives 0.44. That supports a large change's direction, and not its size. The other quantities are unchecked. No measured shift was compared for Ag. Measured with Al alone, in other stacks: +40 mV for each 10¹⁴/cm² (Suarez-Segovia et al., IEEE Electron Device Letters), and +0.12 V for 0.56 nm of its oxide (Zheng et al., IEEE Transactions on Electron Devices, 2022).", "limits": "There is no silicon channel, gate metal or fixed charge, and the layer was put at the interface by hand. The potentials have no explicit long-range electrostatics. PET-MAD's energies favour large dipoles more than r²SCAN's do, so it probably exaggerates differences between layers. The slab's free faces can set its gap. The melt's height is fixed by an assumed volume for each oxide, which the added thickness mostly repeats.", "note": "This is one small glass. Its step scatters from glass to glass by 0.6 to 1.2 V, depending on the layer, so only the mean of many is a prediction. A state's shares are as the DFT code divides it among the atoms, and another division would give other shares.", "zero_of_the_shifts": "The blank only adds HfO₂ to HfO₂, which should shift nothing, yet its vacuum step lies 0.26 ± 0.05 V from that of the stack with no layer, for an unknown cause. So the zero of these shifts is unsure by about that much, and those from the blank were mostly more negative than the measured ones.", "threshold_shift_of_all_cells_V": {"mean": -0.353, "standard_error": 0.078, "cells": 125, "mean_from_the_stack_with_no_layer": -0.095}, "r2SCAN": {"vacuum_step_hafnia_less_silica_eV": -1.458, "slab_gap_eV": 3.349, "highest_filled_state_shares": {"O": 0.39, "Si": 0.02, "Hf": 0.0, "Al": 0.0, "Ag": 0.59}, "lowest_empty_state_shares": {"O": 0.39, "Si": 0.0, "Hf": 0.61, "Al": 0.0, "Ag": 0.0}, "threshold_shift_V": -0.126, "largest_force_left_eV_per_angstrom": 0.213, "dopants": {"Ag": {"effective_coordination_number": 2.42, "oxygen_bond_angstrom": 2.254, "share_of_its_oxygens_on_Si": 1.0, "share_of_its_oxygens_on_Hf": 0.0}, "Al": {"effective_coordination_number": 4.1, "oxygen_bond_angstrom": 1.784, "share_of_its_oxygens_on_Si": 0.57, "share_of_its_oxygens_on_Hf": 0.38}}, "Si_O_Si_bridges": 39, "oxygens_on_one_Si": 18, "O_O_bonds": 0}, "structure_from_the_learned_potentials": {"cell_angstrom": [10.5, 10.5, 29.0], "elements": "O O Si O O O O Si O O O Si O O O Si O Si Si O O O O O O O Si O Si Si O O O Si O O Si O Si O Si O O O O Si O O Si O Si O O O O Si O O Si O O Si Si O O Si Si O Si Si O O O Hf O Hf O Hf Hf Hf Hf Hf O O O O O Hf O O O O O O O Hf O Hf O Hf O Hf O O Hf O Hf O Hf O O O Hf O O O O Hf O O O O O Hf O Hf Hf O O O Hf O Hf O O O O Hf O Hf O O O O O Al Al Al O O Ag Al O O Ag O O O O Al O Al", "tags": "011101100111100111110100110110010101000001100110000011000111101100001101111222121222221211121211222122211122121111222122121211211211111122222121111111111111111111", "positions_angstrom": [[8.967, 6.445, 8.533], [7.964, 8.87, 12.739], [0.279, 2.384, 11.659], [5.84, 7.342, 12.407], [9.405, 0.626, 8.419], [4.416, 5.014, 17.482], [9.292, 5.024, 10.652], [9.169, 3.607, 6.664], [5.308, 5.463, 5.705], [6.525, 1.885, 14.052], [6.737, 9.022, 15.08], [7.441, 7.431, 12.149], [5.025, 6.858, 9.973], [7.286, 8.563, 8.296], [1.901, 3.538, 7.946], [8.143, 9.256, 14.324], [9.791, 3.348, 12.545], [1.969, 4.214, 9.408], [9.019, 0.158, 9.897], [2.662, 9.595, 10.002], [4.008, 9.13, 7.785], [3.531, 4.737, 9.566], [6.119, 5.39, 8.137], [0.86, 5.498, 9.206], [5.265, 9.286, 10.85], [4.309, 0.538, 13.828], [3.455, 10.267, 8.781], [8.542, 0.334, 14.615], [4.749, 7.789, 11.272], [6.698, 5.622, 6.586], [3.082, 10.198, 5.623], [9.913, 1.138, 10.914], [2.336, 0.606, 7.957], [10.46, 7.096, 14.834], [7.866, 4.524, 6.239], [1.228, 1.821, 12.871], [9.377, 0.523, 6.792], [7.292, 7.122, 6.23], [1.704, 3.716, 6.343], [3.676, 7.601, 5.49], [1.979, 0.696, 6.362], [3.241, 7.489, 11.764], [2.809, 5.043, 13.562], [3.804, 6.419, 7.67], [4.608, 0.813, 9.304], [3.803, 3.95, 14.146], [7.382, 0.289, 10.057], [8.884, 2.026, 6.339], [8.414, 7.812, 9.207], [9.402, 3.874, 8.249], [4.685, 5.792, 8.861], [0.396, 0.261, 6.214], [3.033, 2.814, 15.092], [1.259, 3.23, 10.546], [2.661, 4.949, 5.78], [9.754, 5.168, 9.154], [0.123, 4.007, 5.981], [8.307, 3.026, 15.53], [5.232, 1.669, 13.116], [5.085, 4.552, 14.994], [7.688, 7.354, 10.566], [7.172, 8.71, 6.662], [7.621, 1.574, 15.174], [5.676, 1.265, 11.642], [8.358, 9.813, 6.293], [4.127, 9.036, 6.169], [3.829, 6.07, 6.087], [2.122, 2.226, 5.786], [5.552, 5.294, 16.332], [5.768, 0.262, 10.402], [5.762, 9.239, 5.996], [9.415, 9.026, 9.778], [7.034, 1.309, 16.668], [7.629, 2.839, 17.835], [0.432, 3.032, 15.839], [3.891, 9.366, 21.976], [0.39, 5.485, 23.455], [2.138, 1.529, 23.079], [3.528, 0.424, 15.668], [7.387, 4.122, 21.986], [4.002, 8.563, 18.133], [2.14, 6.782, 23.084], [9.129, 5.532, 21.504], [7.391, 7.93, 23.51], [9.127, 0.281, 21.492], [0.389, 7.927, 23.506], [3.869, 9.729, 19.819], [0.389, 4.119, 21.981], [4.177, 9.103, 16.199], [2.146, 9.677, 17.822], [5.623, 2.943, 18.59], [5.642, 8.251, 21.695], [3.708, 1.846, 19.849], [2.138, 5.531, 21.5], [1.692, 1.971, 18.285], [0.618, 8.325, 17.984], [7.386, 2.677, 23.508], [7.388, 9.368, 21.976], [9.136, 3.005, 21.692], [5.767, 5.257, 19.166], [9.138, 8.252, 21.692], [0.388, 9.367, 21.977], [7.383, 0.235, 23.45], [9.486, 4.339, 17.556], [7.212, 8.372, 18.168], [0.416, 9.865, 19.787], [9.135, 1.531, 23.078], [5.637, 3.005, 21.694], [2.21, 0.456, 19.411], [5.64, 5.534, 21.502], [5.763, 9.753, 18.113], [0.562, 7.303, 16.342], [9.207, 5.394, 19.375], [9.553, 1.899, 18.244], [3.89, 0.232, 23.449], [2.14, 3.002, 21.689], [0.389, 2.675, 23.501], [9.044, 0.228, 19.332], [5.636, 0.282, 21.49], [3.889, 7.926, 23.506], [5.908, 6.866, 16.222], [2.139, 8.252, 21.692], [7.52, 4.226, 19.799], [5.64, 6.781, 23.088], [5.348, 7.231, 18.861], [3.55, 3.096, 18.149], [5.637, 1.528, 23.079], [0.37, 4.258, 19.903], [3.813, 4.571, 19.823], [0.381, 0.234, 23.448], [5.45, 0.896, 19.313], [6.816, 4.693, 17.191], [1.957, 5.567, 19.377], [7.393, 1.428, 19.42], [0.156, 6.817, 19.27], [8.109, 6.154, 12.858], [7.386, 5.485, 23.466], [9.138, 6.782, 23.088], [3.886, 2.674, 23.508], [3.889, 4.118, 21.982], [2.136, 0.279, 21.496], [2.493, 7.266, 18.512], [3.889, 5.484, 23.458], [7.744, 6.622, 18.883], [9.84, 5.553, 14.714], [2.725, 6.802, 13.349], [1.393, 2.115, 14.652], [9.197, 4.947, 12.35], [4.116, 1.275, 17.388], [1.674, 0.521, 15.292], [2.439, 10.497, 11.978], [0.43, 3.066, 17.727], [9.138, 9.196, 17.873], [1.033, 7.24, 13.654], [1.646, 7.652, 9.885], [9.301, 8.25, 14.832], [3.928, 7.476, 14.312], [1.851, 4.335, 17.836], [7.558, 9.346, 19.875], [5.242, 8.091, 15.13], [4.467, 3.079, 12.95], [9.604, 4.176, 15.719]]}, "structure_after_r2SCAN": {"cell_angstrom": [10.5, 10.5, 29.0], "elements": "O O Si O O O O Si O O O Si O O O Si O Si Si O O O O O O O Si O Si Si O O O Si O O Si O Si O Si O O O O Si O O Si O Si O O O O Si O O Si O O Si Si O O Si Si O Si Si O O O Hf O Hf O Hf Hf Hf Hf Hf O O O O O Hf O O O O O O O Hf O Hf O Hf O Hf O O Hf O Hf O Hf O O O Hf O O O O Hf O O O O O Hf O Hf Hf O O O Hf O Hf O O O O Hf O Hf O O O O O Al Al Al O O Ag Al O O Ag O O O O Al O Al", "tags": "011101100111100111110100110110010101000001100110000011000111101100001101111222121222221211121211222122211122121111222122121211211211111122222121111111111111111111", "positions_angstrom": [[8.967, 6.445, 8.533], [8.109, 8.787, 12.559], [0.244, 2.36, 11.58], [5.85, 7.524, 12.514], [9.405, 0.626, 8.419], [4.526, 4.798, 17.022], [9.358, 5.083, 10.683], [9.169, 3.607, 6.664], [5.308, 5.463, 5.705], [6.41, 1.577, 14.075], [6.947, 8.758, 14.946], [7.452, 7.38, 12.076], [5.044, 6.783, 10.041], [7.286, 8.563, 8.296], [1.901, 3.538, 7.946], [8.314, 9.093, 14.144], [9.694, 3.245, 12.45], [1.958, 4.217, 9.397], [9.026, 0.113, 9.871], [2.685, 9.528, 9.98], [4.008, 9.13, 7.785], [3.52, 4.74, 9.561], [6.119, 5.39, 8.137], [0.86, 5.498, 9.206], [5.279, 9.233, 10.734], [4.284, 0.197, 13.566], [3.455, 10.267, 8.781], [8.666, 0.17, 14.369], [4.751, 7.796, 11.262], [6.698, 5.622, 6.586], [3.082, 10.198, 5.623], [9.911, 1.071, 10.887], [2.336, 0.606, 7.957], [10.536, 6.838, 14.57], [7.866, 4.524, 6.239], [1.268, 1.821, 12.728], [9.377, 0.523, 6.792], [7.292, 7.122, 6.23], [1.704, 3.716, 6.343], [3.676, 7.601, 5.49], [1.979, 0.696, 6.362], [3.294, 7.464, 11.823], [2.771, 4.699, 13.35], [3.804, 6.419, 7.67], [4.608, 0.813, 9.304], [3.85, 3.694, 13.95], [7.395, 0.216, 9.917], [8.884, 2.026, 6.339], [8.414, 7.812, 9.207], [9.402, 3.874, 8.249], [4.685, 5.792, 8.861], [0.396, 0.261, 6.214], [3.159, 2.602, 15.041], [1.215, 3.22, 10.489], [2.661, 4.949, 5.78], [9.754, 5.168, 9.154], [0.123, 4.007, 5.981], [8.35, 2.788, 15.256], [5.225, 1.387, 13.006], [5.245, 4.28, 14.592], [7.592, 7.312, 10.496], [7.172, 8.71, 6.662], [7.69, 1.316, 14.994], [5.881, 1.131, 11.591], [8.358, 9.813, 6.293], [4.127, 9.036, 6.169], [3.829, 6.07, 6.087], [2.122, 2.226, 5.786], [5.698, 5.076, 15.909], [5.812, 0.203, 10.306], [5.762, 9.239, 5.996], [9.427, 8.986, 9.785], [7.278, 0.972, 16.52], [7.77, 2.651, 17.554], [0.498, 2.863, 15.577], [4.005, 9.068, 21.492], [0.504, 5.187, 22.972], [2.252, 1.232, 22.596], [3.481, 0.05, 15.408], [7.501, 3.824, 21.502], [4.145, 8.266, 17.668], [2.254, 6.484, 22.6], [9.244, 5.234, 21.02], [7.506, 7.632, 23.027], [9.241, -0.016, 21.009], [0.503, 7.63, 23.023], [3.966, 9.425, 19.351], [0.503, 3.821, 21.498], [4.336, 8.789, 15.716], [2.289, 9.442, 17.272], [5.716, 2.679, 18.119], [5.756, 7.954, 21.211], [3.845, 1.58, 19.421], [2.252, 5.233, 21.017], [1.811, 1.764, 17.861], [0.732, 8.107, 17.608], [7.501, 2.379, 23.025], [7.503, 9.07, 21.492], [9.25, 2.708, 21.208], [5.848, 5.012, 18.722], [9.252, 7.954, 21.208], [0.502, 9.069, 21.494], [7.498, -0.063, 22.966], [9.561, 4.183, 17.176], [7.348, 8.139, 17.536], [0.546, 9.609, 19.289], [9.249, 1.233, 22.594], [5.751, 2.707, 21.211], [2.373, 0.219, 18.927], [5.754, 5.236, 21.019], [5.876, 9.453, 17.673], [0.578, 6.868, 16.094], [9.306, 5.26, 18.935], [9.678, 1.74, 17.964], [4.005, -0.066, 22.965], [2.255, 2.704, 21.206], [0.503, 2.377, 23.018], [9.119, -0.019, 18.877], [5.75, -0.016, 21.007], [4.004, 7.629, 23.023], [6.198, 6.621, 15.827], [2.253, 7.954, 21.208], [7.635, 4.005, 19.348], [5.755, 6.483, 22.605], [5.446, 6.948, 18.417], [3.667, 2.847, 17.641], [5.751, 1.23, 22.595], [0.472, 3.974, 19.38], [3.917, 4.301, 19.351], [0.495, -0.063, 22.965], [5.583, 0.631, 18.842], [6.923, 4.45, 16.808], [2.093, 5.342, 18.92], [7.499, 1.211, 19.121], [0.3, 6.613, 18.93], [7.97, 6.052, 12.772], [7.5, 5.187, 22.982], [9.252, 6.484, 22.604], [4.0, 2.376, 23.025], [4.003, 3.821, 21.499], [2.25, -0.018, 21.012], [2.587, 7.062, 18.104], [4.003, 5.186, 22.974], [7.874, 6.438, 18.374], [9.84, 5.314, 14.291], [2.808, 6.473, 13.252], [1.482, 1.948, 14.482], [9.201, 4.905, 12.39], [4.195, 0.907, 17.06], [1.648, 0.291, 14.937], [2.298, 10.542, 11.814], [0.53, 2.944, 17.507], [9.277, 8.967, 17.386], [1.137, 6.986, 13.438], [1.679, 7.6, 9.836], [9.473, 8.06, 14.581], [4.056, 6.786, 14.34], [1.992, 4.139, 17.396], [7.682, 9.074, 19.369], [5.418, 7.752, 14.657], [4.379, 2.734, 12.765], [9.657, 3.931, 15.375]]}, "run_times": ["melt and quench of 2 cells with the learned potential PET-MAD, 64 runs (162 atoms): 2,179 to 6,500 s each on 4 vCPUs (AMD EPYC, Intel Xeon).", "r²SCAN relaxation, 127 runs (162 atoms): 92 to 948 s each on 16 vCPUs (AMD EPYC, Intel Xeon).", "HSE06 single point, 4 runs (162 atoms): 328 to 1,134 s each on 16 vCPUs (AMD EPYC, Intel Xeon)."]}